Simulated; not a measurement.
{"formula": "Sr2Ca2MnFe3O12", "space_group": "Pm", "property": "Bader charges", "method": {"name": "r²SCAN+U (U = 1.7 eV on Mn and 2.5 eV on Fe), with Bader's analysis of the density", "program": "our DFT code", "known_error": "In our tests on over 100 crystals, our DFT code's and VASP's mean charges of an element differed by 0.01 e in the median, and by about 0.3 e at most, in perchlorates, where our DFT code's match a calculation with all the electrons."}, "notes": ["Sites are numbered by element in the order of the structure's list, and are given only where an element's atoms differ by 0.05 e or more.", "A Bader charge is not an oxidation state: in a salt it's usually smaller, and in an alloy it also counts how the atoms share the space.", "Our own script averages the atoms' charges, and gives any maximum of the density on a bond between two like atoms of a non-metal or metalloid to those atoms.", "Electrons between the atoms, as in an electride, count as an atom's unless the density has a maximum there.", "The remaining notes are on the crystal's structure and ground state.", "r²SCAN+U can choose the wrong magnetic order, or give one to a crystal that really has none."], "caution": "The crystal's structure or ground state is in some doubt; see the notes after the results.", "structure": {"cell": {"a": 7.635, "b": 7.573, "c": 7.625, "beta": 89.95}, "sites": [["Sr", "1a", -0.0105, 0, 0.0018], ["Sr", "1a", 0.4898, 0, 0.0018], ["Sr", "1b", 0, 0.5, 0], ["Sr", "1b", 0.5075, 0.5, 0.5002], ["Ca", "1a", -0.0024, 0, 0.5012], ["Ca", "1a", 0.4961, 0, 0.5014], ["Ca", "1b", 0.0183, 0.5, 0.4989], ["Ca", "1b", 0.4915, 0.5, 0.0006], ["Mn", "2c", 0.2495, 0.2496, 0.2527], ["Fe", "2c", 0.2493, 0.2497, 0.749], ["Fe", "2c", 0.7486, 0.2504, 0.2533], ["Fe", "2c", 0.7485, 0.2504, 0.7488], ["O", "1a", 0.2812, 0, 0.276], ["O", "1a", 0.2714, 0, 0.7275], ["O", "1a", 0.7251, 0, 0.2312], ["O", "1a", 0.7306, 0, 0.773], ["O", "1b", 0.22, 0.5, 0.24], ["O", "1b", 0.231, 0.5, 0.7632], ["O", "1b", 0.7808, 0.5, 0.284], ["O", "1b", 0.7762, 0.5, 0.7165], ["O", "2c", 0.0007, 0.2224, 0.2743], ["O", "2c", 0.2656, 0.2681, 0.5], ["O", "2c", 0.2324, 0.2337, 0.0021], ["O", "2c", 0.4976, 0.2807, 0.2302], ["O", "2c", 0.5013, 0.2741, 0.7709], ["O", "2c", 0.7622, 0.2737, 0.999], ["O", "2c", 0.724, 0.2178, 0.5027], ["O", "2c", 0.9971, 0.2295, 0.7275]], "relaxed_in": "r²SCAN+U (U = 1.7 eV on Mn and 2.5 eV on Fe)", "starting_structure": "a calculated one from the Materials Project"}, "values": {"mean_charges_e": {"Sr": 1.62, "Ca": 1.63, "Mn": 1.98, "Fe": 1.97, "O": -1.2}, "charges_of_unlike_sites_e": {"O1": -1.22, "O2": -1.2, "O3": -1.18, "O4": -1.17, "O5": -1.22, "O6": -1.2, "O7": -1.19, "O8": -1.17, "O9": -1.22, "O10": -1.2, "O11": -1.23, "O12": -1.21, "O13": -1.19, "O14": -1.2, "O15": -1.18, "O16": -1.2}, "mean_basin_volumes_Å3": {"Sr": 14.6, "Ca": 11.5, "Mn": 6.7, "Fe": 6.6, "O": 11.8}}, "ground_state": {"method": "r²SCAN+U", "program": "our DFT code", "energy_above_hull_meV_per_atom": 26, "magnetic_order": "ferromagnetic"}, "notes_on_the_results": {"notes": ["The remaining notes are on the crystal's structure and ground state.", "The crystal comes out as a metal with its U, which suits insulators: a U favours moments, and an order of charges or orbitals that would open a gap can be missed."]}, "run_times": {"this_property": ["Our DFT code, r²SCAN+U single point with Bader charges (40 atoms, 200 k-points, spin-polarised): 6.2 min on 16 vCPUs (AMD EPYC)."]}}